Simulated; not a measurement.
{"formula": "K3P6N11", "space_group": "P4_132", "property": "point defect", "of": {"defect": "C on N's site", "site": ["N", "8c", 0.2037, 0.2037, 0.2037]}, "method": {"name": "r²SCAN supercell at one k-point, searched from several starting structures in PBEsol, corrected for its size, and set against HSE06's band edges", "program": "VASP 6.6.1, with our DFT code for the band edges and the permittivity, and pydefect 0.10.1 for the correction", "known_error": "Twenty-four acceptors' levels were 0.26 eV from measured ones on average, and mostly too deep; formation energies were 0.5 eV off for Schottky and Frenkel pairs, nearly all in halides, and a like calculation of neutral oxygen vacancies was 0.8 eV off."}, "notes": ["The remaining notes are on the crystal's structure and ground state.", "The gap in r²SCAN is typically 20 to 30% too narrow, by our tests."], "caution": "Some of these results are doubtful; see the notes after them.", "structure": {"cell": {"a": 10.409}, "sites": [["K", "4a", 0.375, 0.375, 0.375], ["K", "8c", 0.7506, 0.7506, 0.7506], ["P", "24e", 0.0334, 0.8221, 0.5516], ["N", "8c", 0.2037, 0.2037, 0.2037], ["N", "12d", 0.125, 0.1976, 0.4476], ["N", "24e", 0.0139, 0.3556, 0.2791]], "relaxed_in": "r²SCAN", "starting_structure": "a calculated one from the Materials Project"}, "values": {"host_band_gap_eV": 5.39, "stable_charges": [1, 0, -1], "transition_levels": [{"charges": "+1/0", "above_valence_band_eV": 0.53, "below_conduction_band_eV": 4.87}, {"charges": "0/-1", "above_valence_band_eV": 2.01, "below_conduction_band_eV": 3.38}], "formation_energy_with_fermi_level_at_valence_band_top_eV": {"+1": 1.27, "0": 1.8, "-1": 3.81}, "formation_energy_with_fermi_level_in_mid_gap_eV": 1.11, "growth_for_these_energies": {"chemical_potentials_from_elements_at_0_K_eV": {"C": 0.0, "N": -0.96}, "in_equilibrium_with": ["elemental C", "solid K₃P₇ (structure by analogy)", "solid K₂P₃ from the Materials Project"]}, "unpaired_electrons": {"+1": 0, "0": 1, "-1": 0}, "capture_of_a_carrier": {"charge_before": 0, "captures": "electron", "zero_phonon_line_eV": 3.38, "relaxation_energy_eV": 0.99, "mean_phonon_energy_meV": 97, "huang_rhys_factor": 10.2, "classical_barrier_to_nonradiative_capture_eV": 1.44, "emission_peak_if_radiative_eV": 2.39, "emission_width_at_300_K_eV": 0.75}}, "ground_state": {"method": "r²SCAN", "program": "our DFT code", "energy_above_hull_meV_per_atom": 0, "magnetic_order": "none"}, "notes_on_the_results": {"notes": ["Charges from +1 to −1 were calculated, in a supercell of 80 atoms whose images lie 10.4 Å apart. There, at one mean-value k-point, away from Γ, VASP relaxed eleven defect structures with PBEsol, and then, with r²SCAN, the best at each charge that the defect held. A relaxation stops, often at its first step in the second functional, once it is predicted to gain under 4 meV more in the first or 8 meV in the second, and that gain is counted. One that runs out of steps may have up to 50 meV left. The size correction (after Kumagai and Oba) uses a static permittivity of 8.5. Of three sites it is on the one that is lowest at a charge of −1, by 0.86 and 1.17 eV in PBEsol. Its other charges were started only there, and on another site its levels may differ.", "Aligned by the mean electrostatic potential, HSE06's valence-band top lies 0.64 eV below r²SCAN's, and its conduction-band bottom 0.17 eV above r²SCAN's, whose gap is 4.58 eV with the supercell's settings. Unless it is said below, a deep level stays put while those edges move, so its depth changes by that edge's shift.", "At a charge of −1, it has 3 P at 1.71 Å, where N had 3 P at 1.71 Å. At a charge of 0, with one unpaired electron and 56% of the atoms' spin on one C, it has 3 P at 1.76 Å, where N had 3 P at 1.71 Å. At a charge of +1, it has 3 P at 1.77 Å, where N had 3 P at 1.71 Å.", "By these energies the crystal can't form from N₂ at 1000 K and 1 bar (−1.03 eV for N), so the growth that needs the least of that gas is taken, whether or not it is the best.", "At a charge of 0 the defect can capture an electron from the conduction-band bottom, which frees 3.38 eV. The atoms then move, by 2.6 amu^½ Å in mass-weighted distance, and give 0.99 eV to phonons, so the emission peaks at 2.39 eV. Of that relaxation, 0.34 eV is the correction for the cell's size, mostly for the ions' polarisation beyond it. The motion and its forces are only those within the cell. By the forces that set off that motion, the phonons' mean energy is 97 meV, and so the Huang–Rhys factor is 10. That makes the band 0.73 eV wide at half its height in the cold, and 0.75 eV at 300 K. The two states' parabolas cross 1.4 eV up, which is the classical barrier to capture without light. Any error in HSE06's gap passes into these energies. Stiff modes rule the phonons' mean energy, so the Huang–Rhys factor is a lower bound. In our tests in GaN, this method's emission peaks were 0.15 to 0.9 eV too low.", "With the Fermi level less than 1.58 eV below the conduction-band bottom its energy is below zero, so it would form until it had pushed the Fermi level back.", "The level (+1/0) lies inside r²SCAN's own valence band, and would leave the gap if it moved with that edge to HSE06's. Only the nearest neighbours are listed, so longer bonds may be left out. HSE06 often makes so wide a gap too narrow, by a few tenths of an eV or, in the widest, by over 2 eV, so levels may lie further from one edge or both than is given, and one just inside the true gap may be missed. The edges' error also passes into the formation energies of charged states, and of those with a shallow or localised carrier."]}, "run_times": {"this_property": ["Our DFT code, r²SCAN single point (80 atoms, 3×3×3 k-mesh): 14 s on 16 vCPUs (Intel Xeon).", "Our DFT code, HSE06 single point (80 atoms, 4 k-points): 1.7 min on 32 vCPUs (Intel Xeon).", "Our DFT code, r²SCAN single point with band energies (80 atoms, 3×3×3 k-mesh, bands at 4 k-points): 13 s on 16 vCPUs (AMD EPYC).", "Our DFT code, r²SCAN DFPT Γ-point phonons, permittivity and Born charges with their ground state (80 atoms, 3×3×3 k-mesh, further k-points of its own for the field's response): 4.7 min on 16 vCPUs (AMD EPYC).", "pydefect, finite-size charge corrections, 12 runs: 2 to 3 s each on 4 vCPUs, summing to 25 s.", "Its runs, timed or not, include those on the perfect crystal, and any on an element, but not those behind its hull of competing phases."]}}